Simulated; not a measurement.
{"formula": "Ir4Al8B", "space_group": "I4_1/acd", "property": "electric field gradients and quadrupole couplings", "method": {"name": "r²SCAN", "program": "dft", "known_error": "These runs use's own PAW data, which differ from the ground state's."}, "notes": ["The gradients are for atoms at rest. Vzz is the tensor's principal value of largest size. A coupling is the size of eQVzz/h, for the isotope's tabulated quadrupole moment Q (Stone, IAEA, INDC(NDS)-0833, 2021). A site's number counts its element's sites in the structure's order.", "Spin–orbit coupling is left out, which can move the gradients at and beside Ir. In our tests it moved some heavy elements' by next to nothing, and Bi's in Bi₂Se₃ by over half."], "values": {"sites": {"Ir1": {"Vzz_1e21_V_per_m2": 17.2, "asymmetry": 0.18, "Vzz_axis": "at right angles to c", "isotope": "191Ir", "quadrupole_coupling_size_MHz": 340, "highest_NQR_line_MHz": 171}, "Ir2": {"Vzz_1e21_V_per_m2": 19.8, "asymmetry": 0.32, "Vzz_axis": "along c", "isotope": "191Ir", "quadrupole_coupling_size_MHz": 390, "highest_NQR_line_MHz": 198}, "Al1": {"Vzz_1e21_V_per_m2": 1.59, "asymmetry": 0.39, "isotope": "27Al", "quadrupole_coupling_size_MHz": 5.62, "highest_NQR_line_MHz": 1.64}, "Al2": {"Vzz_1e21_V_per_m2": 2.37, "asymmetry": 0.07, "isotope": "27Al", "quadrupole_coupling_size_MHz": 8.41, "highest_NQR_line_MHz": 2.52}, "B": {"Vzz_1e21_V_per_m2": 2.54, "asymmetry": 0.05, "isotope": "11B", "quadrupole_coupling_size_MHz": 2.5, "highest_NQR_line_MHz": 1.25}}}, "structure": {"origin_choice": 2, "cell": {"a": 8.511, "c": 21.034}, "sites": [["Ir", "16d", 0, 0.25, 0.0213], ["Ir", "16f", 0.1793, 0.4293, 0.125], ["Al", "32g", 0.0584, 0.0351, 0.3123], ["Al", "32g", 0.0631, 0.0311, 0.4411], ["B", "8b", 0, 0.25, 0.125]], "relaxed_in": "r²SCAN", "starting_structure": "a guess, made by putting other elements into another crystal's structure, and relaxing or resizing it with learned potentials"}, "ground_state": {"method": "r²SCAN", "program": "dft", "energy_above_hull_meV_per_atom": 0, "magnetic_order": "none"}, "notes_on_the_results": {"notes": ["By Löwdin's projections in the DFT code, Ir1's d orbitals hold 8.12 electrons, and dxy + dx²−y² − (dxz + dyz)/2 − dz² is −0.15, with z along the axis of Vzz; Ir2's d orbitals hold 8.11 electrons, and dxy + dx²−y² − (dxz + dyz)/2 − dz² is −0.16, with z along the axis of Vzz. These counts move charge from anions to cations, so they compare only between sites with like neighbours, and to about 0.03 electron. A positive imbalance makes Vzz more positive, but uneven p orbitals, which aren't counted, often outweigh it.", "The gradient at Ir1 and Ir2 is less sure than the known error says.", "At Al1, Al2 and B, a coarser mesh of k-points may change the gradient by up to a quarter, or by 0.04 × 10²¹ V/m² where it is small.", "The remaining notes are on the crystal's structure and ground state.", "The ground state's Fermi level lies about 0.6 eV below a gap of about 0.9 eV, with 4 holes between them for every 52 atoms."]}, "run_times": {"this_property": ["r²SCAN single point with electric field gradients (52 atoms, 147 k-points): 82 s on 4 vCPUs (Intel Xeon).", "r²SCAN single point with electric field gradients on a coarser k-mesh as a check (52 atoms, 75 k-points): 43 s on 4 vCPUs (Intel Xeon).", "r²SCAN single point (52 atoms, 147 k-points): 75 s on 16 vCPUs (Intel Xeon).", "Together these used 28 vCPU-minutes."]}}